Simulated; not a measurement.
{"formula": "Ba5ZrN4F2", "space_group": "Amm2", "property": "relaxed structure and formation energy", "method": {"name": "r²SCAN", "program": "dft", "known_error": "On compounds other than oxides and halides in our tests, it missed measured formation enthalpies by 0.06 eV per atom and volumes by 1.6% on average. Its competing phases and elements may have used any of our builds. Put on one zero, their energies agreed within 0.13 meV per atom in nine of ten, but about one magnetic run in fifty ended in another state."}, "notes": ["A learned potential took the relaxation's first steps, and DFT finished it. No distortion of lower symmetry was looked for, except any that an order of spins or orbitals brings, so the crystal may be unstable against one.", "The hull is built from a list of measured and predicted phases of these elements, in the same method. Most of those were relaxed by a learned potential and then loosely by DFT, which in a few left the potential's cell as it was.", "In our tests the cohesive energies of 22 transition metals missed by 0.4 eV per atom on average, and a compound carries its elements' errors in proportion.", "A label such as Ba1 counts that element's sites, in the structure's order.", "The formation energy is relative to bcc Ba, ω-Zr (lower in r²SCAN than its usual form), N₂ molecules and F₂ molecules.", "Our list of phases has no other structure of this formula, so none was compared.", "The gap in r²SCAN is typically 20 to 30% too narrow, by our tests."], "structure": {"cell": {"a": 7.802, "b": 10.595, "c": 6.431}, "sites": [["Ba", "2a", 0, 0, 0], ["Ba", "8f", 0.2785, 0.1802, 0.4903], ["Zr", "2b", 0.5, 0, 0.0132], ["N", "4c", 0.2805, 0, 0.2041], ["N", "4e", 0.5, 0.1608, 0.8215], ["F", "4d", 0, 0.2116, 0.7641]], "relaxed_in": "r²SCAN", "before_relaxation": {"source": "a calculated one from the Alexandria database", "space_group": "Amm2", "cell": {"a": 7.913, "b": 10.761, "c": 6.494}, "sites": [["Ba", "2a", 0, 0, 0], ["Ba", "8f", 0.2791, 0.1801, 0.489], ["Zr", "2b", 0.5, 0, 0.0118], ["N", "4c", 0.2821, 0, 0.204], ["N", "4e", 0.5, 0.1601, 0.8195], ["F", "4d", 0, 0.208, 0.7644]]}}, "values": {"formation_energy_eV_per_atom": -1.786, "energy_above_hull_meV_per_atom": 35, "cohesive_energy_eV_per_atom": 4.85, "band_gap_eV": 1.29, "gap_is_direct": false, "least_direct_gap_eV": 1.31, "density_g_per_cm3": 5.45, "volume_Å3_per_atom": 22.15, "magnetic_order": "none", "dimensions_of_bonding": 3, "is_polar": true, "nearest_neighbours_Å": {"Zr–N": 2.1, "Ba–N": 2.55, "Ba–F": 2.71}, "neighbours": {"Ba1": "2 N at 2.55 Å and 4 F (2 at 2.71 and 2 at 3.50 Å)", "Ba2": "3 N (2 at 2.65 and 1 at 2.75 Å) and 2 F at 2.82 and 2.86 Å [1 more N at 3.66 Å]", "Zr": "4 N (2 at 2.10 and 2 at 2.11 Å) [ZrN₄ tetrahedron]", "N1": "1 Zr at 2.11 Å and 3 Ba (1 at 2.55 and 2 at 2.65 Å)", "N2": "1 Zr at 2.10 Å and 4 Ba (2 at 2.65 and 2 at 2.75 Å)", "F": "6 Ba (5 at 2.71 to 2.86 and 1 at 3.50 Å)"}, "shortest_distances_of_other_pairs_Å": {"Ba–Ba": 3.46, "Ba–Zr": 3.81}, "lowest_mixture_of_other_formulas": [{"formula": "Ba2NF", "space_group": "R-3m", "share_of_atoms": 0.667, "formation_energy_eV_per_atom": -1.965, "structure_is_from": "the Materials Project"}, {"formula": "BaZrN2", "space_group": "P4/nmm", "share_of_atoms": 0.333, "formation_energy_eV_per_atom": -1.534, "structure_is_from": "the Materials Project"}], "energy_above_that_mixture_meV_per_atom": 35}, "notes_on_the_results": {"notes": ["Through its 2 N and 4 F, Ba1 shares edges with 8 Ba, and corners with 8 Ba (Ba–F–Ba 105 to 175°) and 2 Zr. Through its 3 N and 2 F, Ba2 shares edges with 6 Ba, and corners with 6 Ba (Ba–N/F–Ba 92 to 162°) and 3 Zr. Through its 4 N, Zr shares corners with 14 Ba.", "No moments survive from a start with parallel spins.", "The band gap is indirect, from the zone-boundary point k = (0.5, 0, 0) to Γ. The least direct gap lies at Γ. Here k is in the reciprocal axes of the conventional cell."]}, "run_times": {"relaxation_and_ground_state": ["The learned potential PET-MAD, first guess at the structure, which DFT may not use (12 atoms): 11 s on 4 vCPUs (Intel Xeon).", "r²SCAN single point, 2 runs (12 atoms): 18 s (45 k-points, spin-polarised) and 24 s (144 k-points) on 4 vCPUs (AMD EPYC).", "r²SCAN relaxation (12 atoms, 45 k-points, 6 steps): 25 s on 4 vCPUs (AMD EPYC).", "r²SCAN single point with band energies, 2 runs (12 atoms, 45 k-points): 17 s (bands at 14 k-points) and 29 s (bands at 53 k-points) on 4 vCPUs (AMD EPYC).", "Together these used 8.3 vCPU-minutes."]}}